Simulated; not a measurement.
{"formula": "Y2Ni4AuGe3", "space_group": "P-4m2", "property": "orbital make-up of the electronic states", "method": {"name": "r²SCAN, with Löwdin's projections of the states", "program": "our DFT code", "known_error": "In our tests on 61 crystals, our DFT code and VASP agreed within 0.05 eV on a centre and 1 point on a share nine times in ten, but another choice of orbitals often changes a share by 10 to 60% of itself, and typically moves a centre by 0.1 eV, or by 0.3 for an early metal's d and 0.7 for a metal's p."}, "notes": ["Our DFT code projects the states on free atoms' orbitals, made orthogonal by Löwdin's method, and our own script averages over energy, so counts and shares are approximate.", "A shell's centre is the mean energy of the middle 80% of its filled states, over all its element's atoms, and its marks are the means around their 10% and 90% points. Its count includes its share of the bonds, so a formally empty shell has one too.", "Energies are from the Fermi level, and states are counted down to −12 eV, or −17 for Y 4d, Ge 4s and Ge 4p. A shell may have gaps between its marks, so its centre is a mean and needn't be a level. Weight in a distant band can pull a mark far out, and the centre too.", "Densities of states are of both spins, and are converged to about 5%, except beside narrow peaks and in dips. Those at the Fermi level are averaged over about 0.1 eV, so beside a steep edge they take in its tail.", "The rest of the states lies in shells that aren't named, such as most elements' outer s, or in no orbital, as between the atoms. Most metals' empty p shells aren't projected on, so their neighbours' counts and shares take in part of that weight.", "The d shell of Y is wide enough to take in part of the neighbours' states, so its weight in the filled states and at the Fermi level can be too high.", "These states are calculated without spin–orbit coupling, which would split Au 5d."], "values": {"filled_shells": {"Y 4d": {"electrons_per_atom": 2.1, "centre_eV": -2.74, "lower_mark_eV": -7.8, "upper_mark_eV": -0.3}, "Ni 3d": {"electrons_per_atom": 8.9, "centre_eV": -1.95, "lower_mark_eV": -3.6, "upper_mark_eV": -0.8}, "Au 5d": {"electrons_per_atom": 9.6, "centre_eV": -5.32, "lower_mark_eV": -6.1, "upper_mark_eV": -2.6}, "Ge 4s": {"electrons_per_atom": 1.4, "centre_eV": -9.26, "lower_mark_eV": -10.6, "upper_mark_eV": -4.4}, "Ge 4p": {"electrons_per_atom": 3.2, "centre_eV": -3.49, "lower_mark_eV": -5.9, "upper_mark_eV": -0.8}}, "states_at_the_fermi_level_per_eV_per_atom": 0.65, "mean_states_per_eV_per_atom_in_ranges_from_the_fermi_level": {"−1.5 to 0 eV": 0.95, "−0.3 to 0 eV": 0.72, "0 to 0.3 eV": 0.6, "0 to 1.5 eV": 0.44}, "shares_at_the_fermi_level_percent": {"Ni 3d": 41, "Y 4d": 23, "Ge 4p": 21, "Au 5d": 3, "Ge 4s": 2, "the rest": 10}, "states_at_the_fermi_level_per_eV_per_atom_of_its_element": {"Y 4d": 0.76, "Ni 3d": 0.67, "Au 5d": 0.17, "Ge 4s": 0.04, "Ge 4p": 0.46}}, "structure": {"cell": {"a": 4.065, "c": 9.823}, "sites": [["Y", "2g", 0, 0.5, 0.2461], ["Ni", "1a", 0, 0, 0], ["Ni", "1b", 0.5, 0.5, 0], ["Ni", "2g", 0, 0.5, 0.6438], ["Au", "1c", 0.5, 0.5, 0.5], ["Ge", "1d", 0, 0, 0.5], ["Ge", "2g", 0, 0.5, 0.8761]], "relaxed_in": "r²SCAN", "starting_structure": "a calculated one from the Alexandria database"}, "ground_state": {"method": "r²SCAN", "program": "our DFT code", "energy_above_hull_meV_per_atom": 79, "magnetic_order": "none"}, "notes_on_the_results": {"notes": ["Within 1.5 eV of the Fermi level the density of states, per eV and atom and averaged over about 0.1 eV, is highest (2.67) at the lower end of that range. Within 1.5 eV of the Fermi level it is lowest (0.32) at +1.05 eV."]}, "run_times": {"this_property": ["Our DFT code, r²SCAN single point with density of states (10 atoms, 324 k-points, 1,792-point k-mesh for the density of states): 31 s on 16 vCPUs (AMD EPYC)."]}}